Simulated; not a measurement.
{"formula": "Sc6PtAg5", "space_group": "Immm", "property": "Bader charges", "method": {"name": "r²SCAN, with Bader's analysis of the density", "program": "our DFT code", "known_error": "In our tests on over 100 crystals, our DFT code's and VASP's mean charges of an element differed by 0.01 e in the median, and by about 0.3 e at most, in perchlorates, where our DFT code's match a calculation with all the electrons."}, "notes": ["Sites are numbered by element in the order of the structure's list, and are given only where an element's atoms differ by 0.05 e or more.", "A Bader charge is not an oxidation state: in a salt it's usually smaller, and in an alloy it also counts how the atoms share the space.", "Our own script averages the atoms' charges, and gives any maximum of the density on a bond between two like atoms of a non-metal or metalloid to those atoms.", "Electrons between the atoms, as in an electride, count as an atom's unless the density has a maximum there.", "The values leave out spin–orbit coupling."], "structure": {"cell": {"a": 4.782, "b": 6.819, "c": 14.333}, "sites": [["Sc", "4g", 0, 0.237, 0], ["Sc", "8l", 0, 0.2572, 0.3388], ["Pt", "2b", 0, 0.5, 0.5], ["Ag", "2c", 0.5, 0.5, 0], ["Ag", "4i", 0, 0, 0.1762], ["Ag", "4j", 0.5, 0, 0.3346]], "relaxed_in": "r²SCAN", "starting_structure": "a calculated one from the Alexandria database"}, "values": {"mean_charges_e": {"Sc": 1.57, "Pt": -2.35, "Ag": -1.41}, "charges_of_unlike_sites_e": {"Ag1": -1.37, "Ag2": -1.39, "Ag3": -1.46}, "mean_basin_volumes_Å3": {"Sc": 11.7, "Pt": 30.7, "Ag": 26.5}}, "ground_state": {"method": "r²SCAN", "program": "our DFT code", "energy_above_hull_meV_per_atom": 11, "magnetic_order": "none"}, "run_times": {"this_property": ["Our DFT code, r²SCAN single point with Bader charges (12 atoms, 432 k-points): 18 s on 16 vCPUs (AMD EPYC)."]}}